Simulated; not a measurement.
{"film": "amorphous La₂Hf₂O₇", "guest": "Fe", "charge": "+2", "method": "Plane-wave PAW DFT in our DFT code, at Γ, in fixed periodic cells with one added atom of the guest. Many starts were proposed by a learned potential, and r²SCAN found every structure here, with a cutoff of 330 eV, coarse grids and a held total spin. Energies are single points at those structures, with a free spin and the program's search for lower electronic states, in r²SCAN, r²SCAN+rVV10 and PBEsol at 570 eV, and in HSE06 and DD-PBE0 at 510 eV. (The cutoffs are smooth, and the program's warnings quote their upper ends, 10% higher.) Another method may prefer another site, spin or path than r²SCAN's. DD-PBE0 is PBE0 with 1/ε∞ of exact exchange, here 0.24. A full shell with a wide gap was tested for a magnetic state only in r²SCAN. There is no spin–orbit coupling, and no thermal or zero-point term. A cell's highest filled and lowest empty Kohn–Sham levels are given where they lie at the guest, shifted for its images, which can put them outside the gap.", "cells": "The film is modelled by 6 periodic cells, with no surface, which were chosen from 8 for a low energy and a wide gap. First the learned potential PET-MAD-S 1.6 quenched them from the melt at a median rate of about 80 K/ps, with springs to keep hot anions from pairing. r²SCAN, in an earlier build of our DFT code, then aged each by keeping whichever of over 100 local disturbances lowered it, and r²SCAN+rVV10 relaxed it to zero stress. This record uses 2 of them.", "check_against_measurements": "This film and charge haven't been checked. In the method's main check, which it missed, singly charged ions' barriers in SiO₂ and As₂Se₃ were about a quarter too low. Six looser comparisons were from 56% too low to 31% too high, and four disputed or doubtful measurements were missed by factors of 2 to 9.", "known_errors": "Cells' barriers scatter by a median 21% of their mean. A missed chain leaves a barrier too high, and a missed site too low. Searched twice as hard from another seed, 11 barriers under 2.8 eV moved by a mean of 7% (37% at worst). Higher ones are usually too high: 11 moved by a mean of 12% (39% at worst), mostly downwards. The RPA, at r²SCAN's structures, differed from 113 full shells' barriers by a mean of 4%, and VASP's r²SCAN from 14 barriers by 1%. In cells four times as large, 9 barriers at charge +1 moved by a mean of 1.4%, and 3 other saddles weren't found again. Real films have rarer and deeper traps, and other defects, than a few small cells do.", "film_alone": {"atoms_in_a_cell": {"Hf": 20, "La": 20, "O": 70}, "density_g_per_cm3": 7.73, "r²SCAN_permittivity_at_Γ_as_a_median_of_three_cells": {"static": 21.91, "optical": 4.13}, "gap_at_Γ_eV": {"r²SCAN": 4.1, "r²SCAN+rVV10": 4.03, "PBEsol": 3.6, "HSE06": 5.19, "DD-PBE0": 5.84}}, "definitions": "A cell's barrier is the highest top on the lowest chain of hops found that takes the guest from its lowest site to a site at least 10 Å away, and counts from the lowest site. The search, in r²SCAN, pulled the guest from the low sites in many directions, ran elastic bands between some of them, converged the saddles that mattered, and relaxed to both sides of each. The other methods were run only at the first site and r²SCAN's one or two highest tops, so they can miss their own highest. It's that atom's own barrier, with no field and no other defect. The charge is the whole cell's, and the barrier has no correction for its images. The film's strain energy is that of its atoms as they stand, with the guest taken away, over the untouched film. Its lasting change compares the last site with the first, each emptied and relaxed. Two of the film's atoms count as bonded up to 0.33 Å over their covalent radii's sum, unless both are Si, Ge, B or P and they share two or more N, O or C neighbours. A bond is listed as broken or made only if their distance also changes by over 0.5 Å, and a metal's contacts with metals, Si or Ge aren't listed.", "this_charge's_mean_energy_over_the_stablest_at_mid-gap_eV": {"r²SCAN": 0.0, "HSE06": 0.0}, "mean_barrier_eV": {"r²SCAN": 2.02, "r²SCAN+rVV10": 2.03, "PBEsol": 1.81, "HSE06": 1.94, "DD-PBE0": 1.96}, "methods_spread_percent_of_r²SCAN's": 11, "methods_agree_on_the_cells'_order": true, "rates": {"about": "log₁₀ of the rate a second of such a move, from each method's mean barrier, with an assumed prefactor of 10¹³ a second, no field, and the film and the charge unchanged. An error of 0.2 eV is 1.5 powers of ten at 400 °C.", "100 °C": {"r²SCAN": -14.3, "r²SCAN+rVV10": -14.4, "PBEsol": -11.4, "HSE06": -13.2, "DD-PBE0": -13.5, "r²SCAN's_slowest_and_fastest_cells": [-19.4, -9.3]}, "400 °C": {"r²SCAN": -2.1, "r²SCAN+rVV10": -2.2, "PBEsol": -0.6, "HSE06": -1.5, "DD-PBE0": -1.7, "r²SCAN's_slowest_and_fastest_cells": [-4.9, 0.7]}}, "by_cell": {"cell 1": {"search": "172 pulls and 12 bands met 113 sites and 22 converged saddles, in 8,270 force calls, of which the last 4,086 gained little or nothing.", "barrier_eV": {"r²SCAN": 1.65, "r²SCAN+rVV10": 1.63, "PBEsol": 1.67, "HSE06": 1.64, "DD-PBE0": 1.64, "r²SCAN in VASP 6.6.1": 1.68}, "r²SCAN": {"lowest_site": {"film's_bonds_changed": {"broken": {"Hf–O": 1, "La–O": 1}, "made": {"La–O": 2}}, "neighbours_Å": "O 1.90, O 1.93, O 2.00, O 2.02, La 2.98", "guest's_Bader_charge_e": 1.3, "cell's_moment_μB": 4.0, "guest's_Hirshfeld_moment_μB": 3.43, "highest_filled_level": {"over_the_film's_valence_edge_eV": 1.91, "share_on_the_guest": 0.74}, "lowest_empty_level": {"over_the_film's_valence_edge_eV": 3.49, "share_on_the_guest": 0.73}, "film's_strain_energy_eV": 3.5, "atoms_within_3.6_Å_of_the_guest_xyz": "O 1.59 1.03 0.15; O -1.90 0.24 0.21; O 0.48 -0.97 1.68; O -0.30 -1.41 -1.42; La -0.67 2.89 0.29; La 1.15 -2.77 -0.19; Hf 2.36 -0.06 1.89; O -0.30 2.44 -2.06; La -2.56 -0.97 -1.92; La 1.17 -0.80 -3.26"}, "highest_top": {"distance_from_the_lowest_site_Å": 9.2, "film's_bonds_changed_since_then": {"broken": {"Hf–O": 1, "La–O": 9}, "made": {"Hf–O": 1, "La–O": 5}}, "neighbours_Å": "O 1.79, O 1.86, O 2.44", "guest's_Bader_charge_e": 1.22, "cell's_moment_μB": 4.0, "guest's_Hirshfeld_moment_μB": 3.47, "highest_filled_level": {"over_the_film's_valence_edge_eV": 0.32, "share_on_the_guest": 0.86}, "lowest_empty_level": {"over_the_film's_valence_edge_eV": 2.09, "share_on_the_guest": 0.72}, "film's_strain_energy_eV": 2.84, "atoms_within_3.6_Å_of_the_guest_xyz": "O -1.54 -0.69 -0.59; O 1.07 1.36 0.68; O 2.08 -1.28 0.10; Hf 2.84 0.52 0.08; O -1.76 2.27 -0.55; O -1.65 0.71 2.43; La -2.25 -1.46 1.81; Hf -2.81 0.73 -1.59; O 2.65 1.01 -1.86; La 0.59 -2.21 -2.63; O 0.24 -2.82 2.15; La 0.46 1.55 3.20"}, "hops": [{"top_eV": 0.77, "neighbours_at_the_top_Å": "O 1.86, O 1.87, O 1.88", "next_site_eV": 0.3, "neighbours_there_Å": "O 1.90, O 1.92, O 2.12, O 2.15, O 2.37, La 2.86", "guest_moves_Å": 2.3, "film's_largest_move_Å": 0.8}, {"top_eV": 1.33, "neighbours_at_the_top_Å": "O 1.80, O 1.81", "next_site_eV": 0.56, "neighbours_there_Å": "O 1.85, O 1.87, O 1.89", "guest_moves_Å": 2.3, "film's_largest_move_Å": 0.6}, {"top_eV": 0.99, "top_is": "the highest point of a pull or a band, as no saddle converged", "neighbours_at_the_top_Å": "O 1.87, O 1.94, O 2.03, O 2.46", "next_site_eV": 0.71, "neighbours_there_Å": "O 1.84, O 1.85, O 1.88, La 3.21", "guest_moves_Å": 0.5, "film's_largest_move_Å": 2.0, "lesser_sites_passed": 1}, {"top_eV": 1.47, "neighbours_at_the_top_Å": "O 1.87, O 1.91, O 1.97", "next_site_eV": 0.27, "neighbours_there_Å": "O 1.95, O 1.95, O 1.97, O 2.11, La 3.48", "guest_moves_Å": 3.9, "film's_largest_move_Å": 2.0, "lesser_sites_passed": 2}, {"top_eV": 1.04, "top_is": "the highest point of a pull or a band, as no saddle converged", "neighbours_at_the_top_Å": "O 1.85, O 1.97, O 2.05, O 2.42, La 3.07", "next_site_eV": 0.18, "neighbours_there_Å": "O 1.96, O 1.96, O 1.99, O 2.14, La 3.56", "guest_moves_Å": 0.0, "film's_largest_move_Å": 0.9, "lesser_sites_passed": 3}, {"top_eV": 1.65, "neighbours_at_the_top_Å": "O 1.79, O 1.86, O 2.44", "next_site_eV": 1.44, "neighbours_there_Å": "O 1.85, O 1.94, O 1.95, La 3.23", "guest_moves_Å": 3.1, "film's_largest_move_Å": 0.9, "lesser_sites_passed": 4}], "film's_bonds_changed_at_the_end": {"broken": {"Hf–O": 1, "La–O": 10}, "made": {"Hf–O": 1, "La–O": 7}}, "lasting_change_in_the_film_eV": 0.0}}, "cell 2": {"search": "16 paths that a learned potential proposed, 364 pulls and 21 bands met 203 sites and 56 converged saddles, in 18,663 force calls, of which the last 4,174 gained little or nothing. It had gone on from a lower site that was found after it first ended.", "barrier_eV": {"r²SCAN": 2.4, "r²SCAN+rVV10": 2.42, "PBEsol": 1.95, "HSE06": 2.24, "DD-PBE0": 2.27}, "r²SCAN": {"lowest_site": {"film's_bonds_changed": {"broken": {"Hf–O": 2, "La–O": 18}, "made": {"Hf–O": 1, "La–O": 17}}, "neighbours_Å": "O 1.86, O 1.87, O 1.94, La 3.32", "guest's_Bader_charge_e": 1.24, "cell's_moment_μB": 4.0, "guest's_Hirshfeld_moment_μB": 3.47, "highest_filled_level": {"over_the_film's_valence_edge_eV": 0.92, "share_on_the_guest": 0.78}, "lowest_empty_level": {"over_the_film's_valence_edge_eV": 3.12, "share_on_the_guest": 0.75}, "film's_strain_energy_eV": 2.95, "atoms_within_3.6_Å_of_the_guest_xyz": "O 0.76 0.32 1.67; O -1.65 -0.87 -0.07; O 0.89 0.99 -1.41; O 2.69 -1.00 -0.34; Hf -0.85 1.98 -2.32; Hf 1.03 -1.48 2.60; O -2.34 2.01 -0.91; Hf 2.40 -0.26 -2.21; O -1.26 0.07 -3.03; La -1.04 3.02 0.90; Hf -2.67 -0.94 1.81; O -0.95 -2.02 2.51; O 1.41 -2.14 -2.36; O -2.36 0.99 2.48"}, "highest_top": {"distance_from_the_lowest_site_Å": 9.0, "film's_bonds_changed_since_then": {"broken": {"La–O": 14}, "made": {"Hf–O": 1, "La–O": 13}}, "neighbours_Å": "O 1.81, O 1.81, O 2.11, La 2.82, La 2.87", "guest's_Bader_charge_e": 1.24, "cell's_moment_μB": 4.0, "guest's_Hirshfeld_moment_μB": 3.38, "highest_filled_level": {"over_the_film's_valence_edge_eV": 0.82, "share_on_the_guest": 0.81}, "lowest_empty_level": {"over_the_film's_valence_edge_eV": 2.56, "share_on_the_guest": 0.71}, "film's_strain_energy_eV": 3.9, "atoms_within_3.6_Å_of_the_guest_xyz": "O -1.70 -0.59 -0.19; O 1.67 0.53 -0.46; O 0.86 -0.62 1.82; La -0.58 -2.57 1.02; La -0.85 2.15 -1.71; O 0.03 2.91 0.45; O 1.55 -2.50 -0.14; O -0.01 0.20 -2.95; Hf 2.66 -1.07 0.80; O -2.45 2.19 0.67; O -1.67 -1.06 2.83; La 2.34 2.57 0.63"}, "hops": [{"top_eV": 2.11, "neighbours_at_the_top_Å": "O 1.81, O 1.90, O 2.09, O 2.16, La 2.76", "next_site_eV": 0.73, "neighbours_there_Å": "O 1.89, O 2.06, O 2.14, O 2.15, O 2.26", "guest_moves_Å": 5.0, "film's_largest_move_Å": 0.9, "lesser_sites_passed": 1}, {"top_eV": 1.84, "neighbours_at_the_top_Å": "O 1.81, O 1.85, O 2.18, O 2.38, La 2.92", "next_site_eV": 0.7, "neighbours_there_Å": "O 1.87, O 1.88, O 2.01, O 2.12", "guest_moves_Å": 3.6, "film's_largest_move_Å": 1.1, "lesser_sites_passed": 2}, {"top_eV": 1.8, "top_is": "the highest point of a pull or a band, as no saddle converged", "neighbours_at_the_top_Å": "O 1.94, O 2.05, O 2.05, O 2.07, O 2.57, La 2.79", "next_site_eV": 0.69, "neighbours_there_Å": "O 1.90, O 1.90, O 2.03, O 2.29", "guest_moves_Å": 1.3, "film's_largest_move_Å": 1.5}, {"top_eV": 1.16, "neighbours_at_the_top_Å": "O 1.87, O 2.00, O 2.04, O 2.54", "next_site_eV": 0.95, "neighbours_there_Å": "O 1.90, O 1.91, O 2.03, O 2.24, La 2.89", "guest_moves_Å": 1.5, "film's_largest_move_Å": 0.4}, {"top_eV": 1.4, "neighbours_at_the_top_Å": "O 1.86, O 1.88, O 2.01, O 2.53", "next_site_eV": 0.29, "neighbours_there_Å": "O 1.89, O 1.97, O 2.04, O 2.28", "guest_moves_Å": 1.5, "film's_largest_move_Å": 1.6, "lesser_sites_passed": 4}, {"top_eV": 2.4, "neighbours_at_the_top_Å": "O 1.81, O 1.81, O 2.11, La 2.82, La 2.87", "next_site_eV": 1.95, "neighbours_there_Å": "O 1.86, O 1.96, O 2.06, O 2.06, La 2.87, La 2.95", "guest_moves_Å": 4.7, "film's_largest_move_Å": 0.8, "lesser_sites_passed": 4}], "film's_bonds_changed_at_the_end": {"broken": {"La–O": 18}, "made": {"La–O": 16}}, "lasting_change_in_the_film_eV": -0.25}}}, "run_times": ["further relaxations at one charge, in r²SCAN at the searches' cutoff, in our DFT code, 2 runs (111 atoms): 220 to 247 s each on one H100.", "a stretch of the search for hops, in r²SCAN at the searches' cutoff, in our DFT code, 5 runs (111 atoms): 1,127 to 3,158 s each on one H100.", "bands that could complete a lower chain, in r²SCAN at the searches' cutoff, in our DFT code, 3 runs (111 atoms): 104 to 177 s each on one H100.", "single points in r²SCAN, with the search for lower states, in our DFT code, 9 runs (110 to 111 atoms): 310 to 2,591 s each on 8 vCPUs (AMD EPYC 9755).", "single points in r²SCAN, then r²SCAN+rVV10, then PBEsol, with the search for lower states, in our DFT code, 5 runs (111 atoms): 443 to 1,257 s each on 8 vCPUs (AMD EPYC 9755).", "single points in HSE06, then DD-PBE0, with the search for lower states, in our DFT code, 5 runs (111 atoms): 47 to 96 s each on one H100.", "relaxations of the film with the guest taken out, in r²SCAN at the searches' cutoff, in our DFT code, 3 runs (110 atoms): 439 to 705 s each on 4 vCPUs (AMD EPYC 9755).", "searches for saddles and their ends with a learned potential, and not DFT, 4 runs (111 atoms): 228 to 557 s each on one shared H100.", "saddles from proposed paths, in r²SCAN at the searches' cutoff, in our DFT code, 2 runs (111 atoms): 297 to 466 s each on one H100."]}